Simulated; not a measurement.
{"formula": "BaZn2AlGe", "space_group": "Imm2", "property": "relaxed structure and formation energy", "method": {"name": "r²SCAN", "program": "dft", "known_error": "On alloys and other crystals with few anions or none in our tests, it missed measured formation enthalpies by 0.05 eV per atom and volumes by 1.5% on average. Its competing phases and elements may have used any of our builds. Put on one zero, their energies agreed within 0.13 meV per atom in nine of ten, but about one magnetic run in fifty ended in another state."}, "notes": ["A learned potential took the relaxation's first steps, and DFT finished it. No distortion of lower symmetry was looked for, except any that an order of spins or orbitals brings, so the crystal may be unstable against one.", "The hull is built from a list of measured and predicted phases of these elements, in the same method. Most of those were relaxed by a learned potential and then loosely by DFT, which in a few left the potential's cell as it was.", "The states at the Fermi level are averaged over about 0.1 eV.", "A label such as Zn1 counts that element's sites, in the structure's order.", "The formation energy is relative to bcc Ba, hcp Zn, fcc Al and diamond Ge.", "Our list of phases has no other structure of this formula, so none was compared."], "structure": {"cell": {"a": 4.339, "b": 4.456, "c": 11.284}, "sites": [["Ba", "2a", 0, 0, 0], ["Zn", "2a", 0, 0, 0.377], ["Zn", "2b", 0, 0.5, 0.7529], ["Al", "2b", 0, 0.5, 0.2519], ["Ge", "2a", 0, 0, 0.6161]], "relaxed_in": "r²SCAN", "before_relaxation": {"source": "a calculated one from the Alexandria database", "space_group": "Imm2", "cell": {"a": 4.403, "b": 4.505, "c": 11.278}, "sites": [["Ba", "2a", 0, 0, 0], ["Zn", "2a", 0, 0, 0.3782], ["Zn", "2b", 0, 0.5, 0.7529], ["Al", "2b", 0, 0.5, 0.2526], ["Ge", "2a", 0, 0, 0.616]]}}, "values": {"formation_energy_eV_per_atom": -0.382, "energy_above_hull_meV_per_atom": 27, "cohesive_energy_eV_per_atom": 2.87, "band_gap_eV": 0.0, "states_at_fermi_level_per_eV_per_atom": 0.28, "unenhanced_sommerfeld_coefficient_mJ_per_K2_per_mol_of_atoms": 0.66, "density_g_per_cm3": 5.6, "volume_Å3_per_atom": 21.82, "magnetic_order": "none", "dimensions_of_bonding": 3, "is_polar": true, "nearest_neighbours_Å": {"Zn–Zn": 2.58, "Zn–Al": 2.64, "Al–Ge": 2.66, "Ba–Ge": 3.37}, "neighbours": {"Ba": "4 Ge at 3.37 Å, 8 Zn (4 at 3.41, 2 at 3.57 and 2 at 3.58 Å) and 4 Al (2 at 3.54 and 2 at 3.61 Å)", "Zn1": "2 Zn at 2.58 Å, 2 Al at 2.64 Å, 1 Ge at 2.70 Å and 4 Ba at 3.41 Å", "Zn2": "2 Zn at 2.58 Å, 2 Ge at 2.71 Å, 4 Al at 3.11 Å and 4 Ba (2 at 3.57 and 2 at 3.58 Å) [distorted cuboctahedron]", "Al": "6 Zn (2 at 2.64 and 4 at 3.11 Å), 2 Ge at 2.66 Å and 4 Ba (2 at 3.54 and 2 at 3.61 Å) [distorted cuboctahedron]", "Ge": "2 Al at 2.66 Å, 3 Zn (1 at 2.70 and 2 at 2.71 Å) and 4 Ba at 3.37 Å"}, "lowest_mixture_of_other_formulas": [{"formula": "BaZn13", "space_group": "Fm-3c", "share_of_atoms": 0.32, "formation_energy_eV_per_atom": -0.216, "structure_is_from": "the Materials Project"}, {"formula": "BaZnGe", "space_group": "P6_3/mmc", "share_of_atoms": 0.309, "formation_energy_eV_per_atom": -0.596, "structure_is_from": "the Materials Project"}, {"formula": "BaAl2Ge2", "space_group": "Pnma", "share_of_atoms": 0.243, "formation_energy_eV_per_atom": -0.495, "structure_is_from": "the Materials Project"}, {"formula": "BaAl4", "space_group": "I4/mmm", "share_of_atoms": 0.129, "formation_energy_eV_per_atom": -0.28, "structure_is_from": "the Materials Project"}], "energy_above_that_mixture_meV_per_atom": 27}, "notes_on_the_results": {"notes": ["No lower state came from starting with parallel spins."]}, "run_times": {"relaxation_and_ground_state": ["The learned potential PET-MAD, first guess at the structure, which DFT may not use (5 atoms): 15 s on 4 vCPUs (AMD EPYC).", "r²SCAN single point, 5 runs (5 atoms): from 9 s (288 k-points, spin-polarised, light settings) to 28 s (75 k-points, spin-polarised) on 4 vCPUs, summing to 78 s.", "r²SCAN relaxation (5 atoms, 432 k-points, 6 steps): 49 s on 4 vCPUs (Intel Xeon).", "r²SCAN single point with band energies (5 atoms, 400 k-points, bands at 327 k-points): 59 s on 4 vCPUs (Intel Xeon).", "Together these used 13 vCPU-minutes."]}}